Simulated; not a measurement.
{"formula": "ZnGeAsP", "space_group": "Cc", "property": "piezoelectric response", "method": {"name": "r²SCAN, from the Berry phases and stresses of strained cells, the Born charges and the vibrations at Γ, at 0 K", "program": "dft", "known_error": "In our tests of r²SCAN on three crystals like wurtzite, d₃₃ was 2 to 20% from the measured one, and a soft crystal's coefficients, or those whose electrons' and atoms' parts largely cancel, can be much further off."}, "notes": ["The coefficients are the independent ones of one domain, in Voigt's notation, with x along a and y in the plane of a and b. e is for a held strain, and d for a free crystal.", "The remaining notes are on the crystal's structure and ground state.", "The gap in r²SCAN is typically 20 to 30% too narrow, by our tests."], "caution": "Some of these results are doubtful; see the notes after them.", "values": {"largest_longitudinal_e_C_per_m2": 0.18, "largest_longitudinal_d_pC_per_N": 1.2, "largest_shear_d_pC_per_N": 2.3, "size_of_hydrostatic_d_pC_per_N": 0.6, "largest_longitudinal_g_mV_m_per_N": 10.3, "largest_thickness_coupling_k2_percent": 0.2, "largest_shear_thickness_coupling_k2_percent": 0.2, "largest_clamped_film_e31f_C_per_m2": 0.15, "largest_harvesting_figure_GPa": 0.2, "e_C_per_m2": {"e11": -0.08, "e12": -0.03, "e13": -0.04, "e15": 0.07, "e24": -0.07, "e26": 0.03, "e31": 0.14, "e32": -0.14, "e33": 0.0, "e35": -0.01}, "d_pC_per_N": {"d11": -0.5, "d12": -0.1, "d13": 0.0, "d15": 1.2, "d24": -1.1, "d26": 0.8, "d31": 1.2, "d32": -1.1, "d33": 0.0, "d35": -0.2}, "elastic_constants_GPa": {"C11": 150, "C12": 25.8, "C13": 54.9, "C22": 150, "C23": 55.0, "C33": 122, "C44": 64.0, "C55": 64.0, "C66": 35.0, "C15": -0.4, "C25": 0.9, "C35": -0.6, "C46": -0.3}}, "structure": {"cell": {"a": 7.87, "b": 7.863, "c": 6.72, "beta": 125.5}, "sites": [["Zn", "4a", 0, 0.1345, 0], ["Ge", "4a", 0.0136, 0.3798, 0.5001], ["As", "4a", 0.1341, 0.1245, 0.7501], ["P", "4a", 0.1317, 0.3781, 0.2505]], "relaxed_in": "r²SCAN", "starting_structure": "a calculated one from the Open Quantum Materials Database"}, "ground_state": {"method": "r²SCAN", "program": "dft", "energy_above_hull_meV_per_atom": 3, "magnetic_order": "none"}, "notes_on_the_results": {"notes": ["The longitudinal e is largest in size along (x, y, z) = (−0.85, 0.00, 0.52), at +0.18 C/m². Of that, +0.77 comes from the electrons with the atoms held, and −0.59 from the atoms' shifts.", "A plate's most nearly longitudinal thickness vibration has a coupling k² of up to 0.2%, with the plate's normal along (x, y, z) = (−0.86, 0.00, 0.51). Along it, the static permittivity with the cell held is 13.5, and the stiffness against stretching is 161 GPa. A shear thickness vibration's k² is up to 0.2%, with the normal along (x, y, z) = (−0.53, 0.49, 0.69). Its motion is along (x, y, z) = (0.68, 0.73, 0.02), with an e of 0.12 C/m² in size and a stiffness at zero field of 63.4 GPa. The static permittivity along that normal is 13.6.", "In a film that its substrate holds in the plane, the transverse coefficient e₃₁,f, which is the charge on its faces for a stretch in the plane, is up to 0.15 C/m² in size, with the film's normal along (x, y, z) = (−0.05, 0.00, 1.00). With that normal, e₃₁,f is +0.15 C/m² for a stretch along (x, y, z) = (1.00, 0.00, 0.05), against −0.13 for one across that. Of the +0.15, +0.64 comes from the electrons with the atoms held, and −0.49 from the atoms' shifts. The harvesting figure e₃₁,f²/ε is up to 0.2 GPa, with the normal along (x, y, z) = (−0.05, 0.00, 1.00), where the film's relative permittivity is 13.7.", "In size, the largest longitudinal d is 1.2 pC/N, along (x, y, z) = (−0.86, 0.00, 0.52). The largest voltage coefficient g of a plate with electrodes on its faces, which is d over the free crystal's permittivity, both along its normal, is 10.3 mV m/N, along (x, y, z) = (−0.86, 0.00, 0.51). The largest shear coefficient of any cut is 2.3 pC/N in size, with the field along (x, y, z) = (−0.02, 0.00, 1.00), and the shear in the plane normal to the field. The hydrostatic coefficient, which is the polarisation that an equal pressure on all sides gives, is 0.6 pC/N in size.", "The electrons' and the atoms' parts largely cancel, so e and the figures that follow from it are rough."]}, "run_times": {"this_property": ["r²SCAN DFPT Γ-point phonons, permittivity and Born charges with their ground state (8 atoms, 128 k-points, 432-point k-mesh for the density and further k-points of its own for the field's response): 1.7 min on 16 vCPUs (AMD EPYC).", "r²SCAN single point with Berry-phase polarisation, 9 runs (8 atoms, 180 k-points): 46 to 85 s each on 4 vCPUs (AMD EPYC), summing to 9.4 min.", "Together these used 65 vCPU-minutes."]}}